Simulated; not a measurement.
{"formula": "Ni8GeSi7", "space_group": "P-1", "property": "surface energy and work function", "of": {"face": "(0 1 -1)", "termination": "Si, with Ni at 0.15 Å, Si at 0.36 Å and Ni at 0.60 Å beneath it as cut"}, "method": {"name": "r²SCAN on a slab", "program": "dft", "known_error": "In our r²SCAN tests, work functions were 0.2 eV too low on average and up to 0.7 (37 faces of 16 crystals), and five elements' mean surface energies within 21% of measurement; compounds' are untested."}, "notes": ["The slab has no spin, so any moment that Ni would take up at the face is left out.", "The surface stress is rough: in our test on one face of a metal, it went from 0.8 to 1.9 N/m with the mesh and the thickness.", "The cut parts a slightly buckled plane of atoms, and a face that ends in the whole plane can have very different values.", "The cut breaks 23.9 Ni–Si (2.26 to 2.40 Å), 13.7 Ni–Ni (2.64 to 2.72 Å), 5.1 Si–Si (2.65 to 2.66 Å) and 3.4 Ni–Ge (2.36 Å) bonds per nm², for the two new faces together.", "The slab is bare and stoichiometric. A learned potential (PET-OMat) chose its cut and starting positions, from which r²SCAN relaxed it. A reconstruction may have been missed, and no other thickness was tried."], "caution": "Some of these results are doubtful; see the notes after them.", "values": {"surface_energy_J_per_m2": 1.82, "work_function_eV": 4.77, "tensile_surface_stress_averaged_over_directions_N_per_m": 1.2, "outer_atoms_move_out_from_slab_middle_A": {"Si": -0.24}}, "structure": {"cell": {"a": 7.595, "b": 7.601, "c": 8.454, "alpha": 114.23, "beta": 114.23, "gamma": 94.96}, "sites": [["Ni", "2i", 0.0291, 0.3311, 0.3689], ["Ni", "2i", 0.0925, 0.2785, 0.8823], ["Ni", "2i", 0.164, 0.9787, 0.6308], ["Ni", "2i", 0.2211, 0.9097, 0.1235], ["Ni", "2i", 0.2841, 0.593, 0.8788], ["Ni", "2i", 0.343, 0.5288, 0.375], ["Ni", "2i", 0.4124, 0.2215, 0.1267], ["Ni", "2i", 0.4712, 0.161, 0.625], ["Ge", "2i", 0.0529, 0.6401, 0.3746], ["Si", "2i", 0.1126, 0.1919, 0.1249], ["Si", "2i", 0.1389, 0.0536, 0.3737], ["Si", "2i", 0.1954, 0.611, 0.1238], ["Si", "2i", 0.3077, 0.8912, 0.8758], ["Si", "2i", 0.3594, 0.4432, 0.6238], ["Si", "2i", 0.3886, 0.3074, 0.8754], ["Si", "2i", 0.447, 0.8625, 0.6262]], "relaxed_in": "r²SCAN", "starting_structure": "an ordered model of a disordered alloy, made by putting other elements into a structure from the Materials Project or the Crystallography Open Database and relaxing it with the learned potential PET-OMat", "slab": {"atoms": 64, "thickness_A": 13.2, "surface_cell": {"a": 7.6, "b": 8.46, "gamma": 114.2}}}, "ground_state": {"method": "r²SCAN", "program": "dft", "energy_above_hull_meV_per_atom": 12, "magnetic_order": "none"}, "notes_on_the_results": {"notes": ["Relaxing forms new Si–Si bonds of 2.41 Å in place of severed ones.", "It moves Si atoms by up to 1.8 Å, so the values are of a face that has rearranged, and may no longer end as it was cut.", "Another cut of this face gives 1.84 J/m²."]}, "run_times": {"this_property": ["The learned potential PET-OMat, first guess at the structure, which DFT may not use (32 atoms): 11 s on 4 vCPUs (AMD EPYC).", "The learned potential PET-OMat, screening and relaxations of candidate slabs, 4 runs (at most 112 atoms): from 57 s (1 face) to 4.1 min (14 faces) on 16 vCPUs (AMD EPYC), summing to 7.7 min.", "r²SCAN relaxation in a fixed cell, 5 runs (64 atoms, 25 k-points, cell with vacuum): from 73 s (5 steps) to 3.0 min (10 steps) on 16 vCPUs (AMD EPYC), summing to 9.9 min.", "r²SCAN single point, 8 runs: from 2.0 min (64 atoms, 56 k-points, cell with vacuum) to 3.8 min (32 atoms, 640 k-points) on 16 vCPUs (AMD EPYC), summing to 21 min.", "Together these used 10 vCPU-hours.", "These runs were for 5 cuts of its faces together."]}}